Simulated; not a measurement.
{"material": "amorphous SiO₂/largely crystalline HfO₂ with an oxide layer of 75% Ti and 25% Ce", "family": "dipole layers between amorphous silica and largely crystalline hafnia", "design": {"dopant": "Ti", "codopant": "Ce", "share": 25}, "added_cations_1e14_per_cm2": {"Ce": 1.81, "Ti": 5.44}, "method": "Learned potentials made this structure. NEP89 quenched the two films, and PET-MAD relaxed them, and then, with every mass set to 25 u, melted the middle of the stack at 5000 K, held it at 3200 K for 4.5 ps, cooled it to 1400 K in 9 ps and then to 100 K, and relaxed it. r²SCAN at 500 eV (PAW, Γ point, dipole correction) then relaxed it for up to 12 steps, towards 0.12 eV/Å. Atoms tagged 0 stayed where the potentials put them, and those tagged 2 moved as one body. The undoped stacks' and crystalline oxides' values were calculated beforehand in the DFT code, with the same PAW files. A threshold shift is the vacuum step of a blank, which is the same stack with a layer of HfO₂, less this stack's.", "check_against_measurements": "This method missed its check: for six elements, differences between mean shifts were 0.32 V off, where 0.25 was allowed and predicting no change gives 0.44. That supports a large change's direction, and not its size. The other quantities are unchecked. No measured shift was compared for Ce. Measured with Ti alone, in other stacks: about +0.25 V for 1 nm of its oxide (Maeng et al., Applied Physics Letters 96, 082905, 2010).", "limits": "There is no silicon channel, gate metal or fixed charge, and the layer was put at the interface by hand. The potentials have no explicit long-range electrostatics. PET-MAD's energies favour large dipoles more than r²SCAN's do, so it probably exaggerates differences between layers. The slab's free faces can set its gap. The melt's height is fixed by an assumed volume for each oxide, which the added thickness mostly repeats.", "note": "This is one small glass. Its step scatters from glass to glass by 0.6 to 1.2 V, depending on the layer, so only the mean of many is a prediction. A state's shares are as the DFT code divides it among the atoms, and another division would give other shares.", "zero_of_the_shifts": "The blank only adds HfO₂ to HfO₂, which should shift nothing, yet its vacuum step lies 0.26 ± 0.05 V from that of the stack with no layer, for an unknown cause. So the zero of these shifts is unsure by about that much, and those from the blank were mostly more negative than the measured ones.", "threshold_shift_of_all_cells_V": {"mean": -0.278, "standard_error": 0.061, "cells": 122, "mean_from_the_stack_with_no_layer": -0.015}, "r2SCAN": {"vacuum_step_hafnia_less_silica_eV": -1.237, "slab_gap_eV": 1.527, "highest_filled_state_shares": {"Si": 0.0, "O": 0.93, "Hf": 0.05, "Ti": 0.01, "Ce": 0.0}, "lowest_empty_state_shares": {"Si": 0.0, "O": 0.03, "Hf": 0.0, "Ti": 0.0, "Ce": 0.96}, "threshold_shift_V": -0.003, "largest_force_left_eV_per_angstrom": 0.084, "dopants": {"Ce": {"effective_coordination_number": 5.61, "oxygen_bond_angstrom": 2.265, "share_of_its_oxygens_on_Si": 0.23, "share_of_its_oxygens_on_Hf": 0.69}, "Ti": {"effective_coordination_number": 4.53, "oxygen_bond_angstrom": 1.892, "share_of_its_oxygens_on_Si": 0.48, "share_of_its_oxygens_on_Hf": 0.44}}, "Si_O_Si_bridges": 41, "oxygens_on_one_Si": 14, "O_O_bonds": 0}, "structure_from_the_learned_potentials": {"cell_angstrom": [10.5, 10.5, 29.0], "elements": "Si Si O O O O Si Si O Si Si Si O O Si O O O O O Si Si Si O Si Si O O Si Si O Si O O O O O Si Si O O O O O O O O O O O Si O Si O O O Si O O O Si O O O O O O O O Si Si O O O O O Hf Hf Hf O O O Hf O O O O O Hf O Hf O Hf O O O O Hf O O Hf O Hf Hf Hf O O Hf Hf O Hf O O O O O Hf O O O O O Hf Hf Hf O Hf O Hf O O O O O O Hf O O O O O Hf O Hf Ti O Ti O O O O O O O O Ce Ti O O O Ce O O Ti O O Ti Ti", "tags": "111011101000100000101010100111110001000011100110010010100101111001100101112111111212122221212121122212221112112222121112212121122211112222221121111111111111111111111111", "positions_angstrom": [[1.756, 0.789, 12.319], [8.142, 1.029, 9.357], [2.073, 5.84, 9.793], [2.651, 1.291, 7.365], [4.785, 6.356, 12.24], [6.913, 9.036, 12.905], [3.71, 7.582, 12.493], [8.625, 1.405, 6.256], [3.596, 5.099, 17.245], [2.862, 2.906, 7.296], [1.826, 6.92, 8.648], [10.411, 3.842, 6.206], [6.138, 4.33, 17.935], [6.499, 3.457, 7.529], [7.624, 4.631, 7.573], [4.256, 3.054, 6.374], [7.015, 5.874, 6.749], [8.949, 10.359, 5.833], [2.323, 6.929, 13.024], [7.37, 8.236, 5.707], [9.504, 10.312, 11.873], [3.783, 0.12, 7.403], [2.522, 4.313, 10.025], [3.461, 9.398, 6.372], [4.241, 6.592, 16.729], [7.291, 8.768, 8.914], [8.755, 1.414, 7.899], [7.875, 0.853, 15.688], [0.193, 3.626, 11.652], [7.68, 3.874, 10.39], [0.934, 2.339, 12.507], [4.971, 4.766, 11.964], [2.096, 7.242, 5.502], [6.136, 8.044, 8.024], [7.091, 1.838, 5.77], [4.98, 3.876, 13.341], [9.135, 4.276, 7.119], [0.604, 6.722, 5.99], [6.324, 7.329, 6.56], [3.176, 3.6, 8.754], [2.85, 0.816, 13.496], [9.201, 8.739, 11.752], [7.389, 2.348, 9.926], [7.843, 4.937, 9.137], [9.776, 2.42, 5.624], [7.237, 8.004, 10.337], [1.649, 8.414, 9.377], [1.421, 3.504, 6.789], [3.222, 7.095, 7.825], [9.07, 3.69, 11.298], [3.409, 7.758, 6.347], [8.639, 8.682, 7.954], [7.734, 8.054, 11.902], [4.869, 7.239, 5.838], [3.582, 8.42, 11.097], [10.0, 7.893, 5.725], [8.78, 8.806, 6.306], [2.341, 0.276, 10.866], [7.026, 10.352, 9.161], [6.397, 4.387, 11.258], [5.917, 2.828, 14.212], [4.443, 6.058, 15.23], [1.111, 3.567, 10.33], [5.224, 0.85, 7.178], [3.758, 9.966, 8.864], [0.303, 4.928, 12.57], [3.663, 4.244, 11.158], [0.204, 5.249, 5.369], [0.657, 6.54, 7.607], [2.8, 9.398, 10.059], [5.748, 2.313, 6.657], [9.308, 0.556, 10.409], [0.325, 7.324, 17.982], [5.888, 2.396, 19.845], [7.816, 2.425, 23.626], [8.814, 9.522, 20.04], [9.969, 7.481, 16.087], [4.847, 4.353, 19.503], [4.837, 7.663, 19.545], [6.107, 0.496, 17.896], [2.383, 2.928, 16.159], [2.566, 5.93, 23.619], [9.687, 7.844, 19.596], [10.257, 2.428, 23.568], [8.823, 0.308, 17.773], [7.818, 5.924, 23.621], [2.559, 9.429, 23.623], [10.211, 7.681, 21.612], [8.962, 7.677, 23.198], [0.643, 9.239, 16.343], [6.375, 9.425, 22.098], [3.293, 3.253, 19.322], [8.963, 0.674, 23.2], [1.302, 6.273, 15.882], [7.488, 4.172, 21.809], [5.59, 7.102, 17.54], [8.21, 7.955, 17.878], [3.709, 0.676, 23.198], [4.962, 0.675, 21.614], [7.491, 0.673, 21.812], [1.964, 2.466, 18.161], [4.962, 7.674, 21.612], [3.71, 7.678, 23.195], [3.712, 4.177, 23.2], [9.96, 0.564, 19.522], [10.113, 6.855, 14.147], [0.85, 4.234, 18.022], [1.126, 5.93, 22.092], [7.27, 9.61, 16.915], [3.54, 6.084, 19.553], [6.376, 5.924, 22.097], [7.49, 7.676, 21.81], [4.962, 4.175, 21.615], [10.213, 0.676, 21.613], [0.864, 9.416, 19.698], [10.258, 5.929, 23.566], [1.842, 5.992, 18.237], [6.025, 9.344, 19.988], [8.66, 4.14, 17.788], [2.24, 7.68, 21.804], [2.241, 0.679, 21.807], [3.257, 0.884, 18.299], [6.375, 2.422, 22.098], [7.52, 5.895, 17.925], [1.123, 9.43, 22.093], [0.787, 2.376, 19.923], [4.877, 0.48, 19.482], [10.254, 9.43, 23.568], [1.126, 2.428, 22.095], [2.564, 2.429, 23.624], [5.124, 3.003, 15.636], [10.442, 4.07, 14.902], [6.166, 6.032, 19.948], [3.598, 9.226, 19.302], [5.0, 9.425, 23.566], [8.963, 4.173, 23.196], [5.006, 2.425, 23.572], [5.008, 5.929, 23.572], [7.811, 9.425, 23.631], [2.24, 4.178, 21.809], [0.839, 5.86, 20.014], [9.922, 4.155, 19.483], [10.212, 4.174, 21.61], [2.23, 9.661, 17.77], [1.265, 5.891, 14.069], [5.941, 9.624, 15.382], [3.744, 4.234, 15.444], [0.744, 0.789, 17.761], [2.47, 4.306, 14.11], [8.553, 0.59, 12.934], [3.092, 7.6, 17.328], [8.801, 9.142, 15.5], [7.401, 3.426, 14.243], [0.492, 10.316, 12.492], [7.806, 6.554, 12.51], [7.362, 2.416, 17.864], [7.238, 0.005, 14.063], [8.773, 2.344, 19.551], [8.356, 6.121, 16.025], [5.772, 1.237, 13.793], [8.631, 5.196, 13.896], [0.232, 1.345, 15.105], [8.791, 5.943, 19.532], [4.19, 10.213, 14.562], [4.099, 8.699, 13.608], [3.279, 10.041, 16.025], [1.161, 2.856, 14.674], [9.948, 0.163, 16.178]]}, "structure_after_r2SCAN": {"cell_angstrom": [10.5, 10.5, 29.0], "elements": "Si Si O O O O Si Si O Si Si Si O O Si O O O O O Si Si Si O Si Si O O Si Si O Si O O O O O Si Si O O O O O O O O O O O Si O Si O O O Si O O O Si O O O O O O O O Si Si O O O O O Hf Hf Hf O O O Hf O O O O O Hf O Hf O Hf O O O O Hf O O Hf O Hf Hf Hf O O Hf Hf O Hf O O O O O Hf O O O O O Hf Hf Hf O Hf O Hf O O O O O O Hf O O O O O Hf O Hf Ti O Ti O O O O O O O O Ce Ti O O O Ce O O Ti O O Ti Ti", "tags": "111011101000100000101010100111110001000011100110010010100101111001100101112111111212122221212121122212221112112222121112212121122211112222221121111111111111111111111111", "positions_angstrom": [[1.68, 0.782, 12.231], [8.132, 1.027, 9.345], [2.069, 5.844, 9.794], [2.651, 1.291, 7.365], [4.721, 6.337, 12.139], [6.812, 8.989, 12.791], [3.648, 7.563, 12.392], [8.625, 1.405, 6.256], [3.51, 5.077, 17.001], [2.862, 2.906, 7.296], [1.826, 6.92, 8.648], [10.411, 3.842, 6.206], [6.009, 4.279, 17.688], [6.499, 3.457, 7.529], [7.624, 4.631, 7.573], [4.256, 3.054, 6.374], [7.015, 5.874, 6.749], [8.949, 10.359, 5.833], [2.246, 6.922, 12.876], [7.37, 8.236, 5.707], [9.461, 10.283, 11.832], [3.783, 0.12, 7.403], [2.466, 4.302, 9.995], [3.461, 9.398, 6.372], [4.141, 6.57, 16.49], [7.291, 8.768, 8.914], [8.755, 1.414, 7.899], [7.736, 0.85, 15.536], [0.123, 3.61, 11.538], [7.614, 3.859, 10.358], [0.845, 2.318, 12.374], [4.888, 4.747, 11.903], [2.096, 7.242, 5.502], [6.136, 8.044, 8.024], [7.091, 1.838, 5.77], [4.908, 3.868, 13.296], [9.135, 4.276, 7.119], [0.604, 6.722, 5.99], [6.324, 7.329, 6.56], [3.176, 3.6, 8.754], [2.77, 0.868, 13.402], [9.152, 8.71, 11.721], [7.347, 2.333, 9.894], [7.843, 4.937, 9.137], [9.776, 2.42, 5.624], [7.221, 7.957, 10.29], [1.609, 8.42, 9.333], [1.421, 3.504, 6.789], [3.222, 7.095, 7.825], [8.989, 3.666, 11.277], [3.409, 7.758, 6.347], [8.639, 8.682, 7.954], [7.689, 8.007, 11.846], [4.869, 7.239, 5.838], [3.56, 8.412, 11.012], [10.0, 7.893, 5.725], [8.78, 8.806, 6.306], [2.257, 0.266, 10.789], [7.026, 10.352, 9.161], [6.309, 4.346, 11.202], [5.844, 2.754, 14.097], [4.37, 6.014, 15.002], [1.03, 3.566, 10.207], [5.224, 0.85, 7.178], [3.758, 9.966, 8.864], [0.265, 4.922, 12.424], [3.566, 4.188, 11.16], [0.204, 5.249, 5.369], [0.657, 6.54, 7.607], [2.76, 9.396, 10.01], [5.748, 2.313, 6.657], [9.308, 0.55, 10.378], [0.26, 7.331, 17.763], [5.742, 2.34, 19.585], [7.669, 2.364, 23.365], [8.67, 9.463, 19.815], [9.841, 7.478, 15.891], [4.708, 4.299, 19.256], [4.67, 7.616, 19.285], [5.94, 0.469, 17.652], [2.325, 2.885, 15.954], [2.419, 5.869, 23.359], [9.555, 7.799, 19.354], [10.111, 2.367, 23.308], [8.658, 0.213, 17.572], [7.671, 5.863, 23.36], [2.412, 9.368, 23.363], [10.064, 7.62, 21.352], [8.815, 7.616, 22.938], [0.468, 9.221, 16.085], [6.228, 9.364, 21.838], [3.155, 3.213, 19.027], [8.816, 0.613, 22.94], [1.216, 6.239, 15.72], [7.342, 4.111, 21.549], [5.494, 7.084, 17.293], [8.124, 7.882, 17.657], [3.563, 0.615, 22.938], [4.815, 0.614, 21.354], [7.344, 0.612, 21.552], [1.808, 2.397, 17.92], [4.815, 7.613, 21.351], [3.563, 7.617, 22.935], [3.565, 4.116, 22.94], [9.79, 0.522, 19.29], [10.025, 6.83, 13.984], [0.711, 4.174, 17.758], [0.979, 5.869, 21.832], [7.126, 9.536, 16.776], [3.404, 6.018, 19.317], [6.229, 5.863, 21.837], [7.343, 7.615, 21.55], [4.815, 4.114, 21.355], [10.066, 0.615, 21.352], [0.715, 9.376, 19.462], [10.112, 5.868, 23.305], [1.719, 5.921, 17.986], [5.881, 9.283, 19.7], [8.52, 4.092, 17.543], [2.093, 7.62, 21.544], [2.094, 0.618, 21.547], [3.058, 0.803, 18.116], [6.228, 2.361, 21.838], [7.389, 5.834, 17.727], [0.976, 9.369, 21.833], [0.646, 2.329, 19.678], [4.717, 0.432, 19.235], [10.107, 9.369, 23.308], [0.98, 2.368, 21.835], [2.418, 2.368, 23.364], [5.045, 2.902, 15.516], [10.374, 4.062, 14.766], [6.031, 5.986, 19.678], [3.43, 9.171, 19.109], [4.854, 9.364, 23.306], [8.816, 4.113, 22.936], [4.86, 2.364, 23.312], [4.861, 5.868, 23.311], [7.664, 9.364, 23.371], [2.094, 4.117, 21.549], [0.704, 5.787, 19.752], [9.791, 4.094, 19.225], [10.066, 4.114, 21.35], [2.037, 9.581, 17.597], [1.182, 5.89, 13.914], [5.804, 9.626, 15.231], [3.686, 4.186, 15.233], [0.559, 0.741, 17.528], [2.386, 4.288, 13.935], [8.485, 0.558, 12.86], [3.003, 7.563, 17.124], [8.592, 9.113, 15.302], [7.328, 3.338, 14.133], [0.444, 10.287, 12.461], [7.729, 6.502, 12.422], [7.201, 2.365, 17.588], [7.127, -0.053, 13.927], [8.627, 2.288, 19.286], [8.25, 6.077, 15.815], [5.678, 1.198, 13.604], [8.56, 5.12, 13.785], [0.097, 1.371, 14.943], [8.667, 5.886, 19.304], [4.072, 10.203, 14.443], [4.006, 8.68, 13.51], [3.112, 10.0, 15.86], [1.086, 2.842, 14.51], [9.78, 0.161, 15.966]]}, "run_times": ["melt and quench of 2 cells with the learned potential PET-MAD, 64 runs (168 atoms): 2,931 to 5,860 s each on 4 vCPUs (AMD EPYC).", "r²SCAN relaxation, 128 runs (168 atoms): 215 to 11,271 s each on 16 vCPUs (AMD EPYC, Intel Xeon).", "HSE06 single point, 4 runs (168 atoms): 455 to 694 s each on 16 vCPUs (AMD EPYC)."]}